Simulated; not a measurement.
{"material": "amorphous SiO₂/largely crystalline HfO₂ with an oxide layer of 75% Ac and 25% Eu", "family": "dipole layers between amorphous silica and largely crystalline hafnia", "design": {"dopant": "Eu", "codopant": "Ac", "share": 75}, "added_cations_1e14_per_cm2": {"Ac": 5.44, "Eu": 1.81}, "method": "Learned potentials made this structure. NEP89 quenched the two films, and PET-MAD relaxed them, and then, with every mass set to 25 u, melted the middle of the stack at 5000 K, held it at 3200 K for 4.5 ps, cooled it to 1400 K in 9 ps and then to 100 K, and relaxed it. r²SCAN in VASP at 420 eV (PAW, Γ point, dipole correction) then relaxed it for up to 12 steps, towards 0.12 eV/Å. Atoms tagged 0 stayed where the potentials put them, and those tagged 2 moved as one body. A threshold shift is the vacuum step of a blank, which is the same stack with a layer of HfO₂, less this stack's. The learned potential is poor for open 4f shells, so it melted Y in place of Eu, and only the DFT relaxation tells the two apart. There Eu is trivalent, with its 4f electrons held in the core, so their levels are left out of the gap. Our DFT code has no PAW file of Eu, Gd or Yb with 4f in the core, so VASP calculated these cells. The undoped ones are our DFT code's.", "check_against_measurements": "This method missed its check: for six elements, differences between mean shifts were 0.32 V off, where 0.25 was allowed and predicting no change gives 0.44. That supports a large change's direction, and not its size. The other quantities are unchecked. No measured shift was compared for Ac. No measured shift was compared for Eu.", "limits": "There is no silicon channel, gate metal or fixed charge, and the layer was put at the interface by hand. The potentials have no explicit long-range electrostatics. PET-MAD's energies favour large dipoles more than r²SCAN's do, so it probably exaggerates differences between layers. The slab's free faces can set its gap. The melt's height is fixed by an assumed volume for each oxide, which the added thickness mostly repeats.", "note": "This is one small glass. Its step scatters from glass to glass by 0.6 to 1.2 V, depending on the layer, so only the mean of many is a prediction. A state's shares are of its weight inside VASP's PAW spheres, and another division would give other shares.", "zero_of_the_shifts": "The blank only adds HfO₂ to HfO₂, which should shift nothing, yet its vacuum step lies 0.26 ± 0.05 V from that of the stack with no layer, for an unknown cause. So the zero of these shifts is unsure by about that much, and those from the blank were mostly more negative than the measured ones.", "threshold_shift_of_all_cells_V": {"mean": -0.591, "standard_error": 0.068, "cells": 127, "mean_from_the_stack_with_no_layer": -0.326}, "r2SCAN": {"vacuum_step_hafnia_less_silica_eV": -1.671, "slab_gap_eV": 3.628, "highest_filled_state_shares": {"O": 0.93, "Si": 0.0, "Hf": 0.01, "Ac": 0.04, "Eu": 0.03}, "lowest_empty_state_shares": {"O": 0.14, "Si": 0.0, "Hf": 0.86, "Ac": 0.0, "Eu": 0.0}, "threshold_shift_V": -0.169, "largest_force_left_eV_per_angstrom": 0.094, "dopants": {"Ac": {"effective_coordination_number": 5.77, "oxygen_bond_angstrom": 2.564, "share_of_its_oxygens_on_Si": 0.57, "share_of_its_oxygens_on_Hf": 0.43}, "Eu": {"effective_coordination_number": 5.14, "oxygen_bond_angstrom": 2.325, "share_of_its_oxygens_on_Si": 0.73, "share_of_its_oxygens_on_Hf": 0.18}}, "Si_O_Si_bridges": 40, "oxygens_on_one_Si": 16, "O_O_bonds": 0}, "structure_from_the_learned_potentials": {"cell_angstrom": [10.5, 10.5, 30.0], "elements": "O Si O Si O O Si Si O Si O Si O O O O Si O O O O Si Si O O O Si O O O O O Si O O O O Si O O O O Si O O Si Si Si O O O Si O O Si O O O O O O Si Si O O O O O Si Si Si Si O Hf O O Hf O O O Hf Hf O O O Hf O Hf O Hf O O Hf O O O O Hf O O O O O Hf Hf O O Hf Hf O O Hf Hf O Hf O O Hf O O O O O O O O Hf O Hf O Hf O O O O O O Hf O O O Hf Hf Hf O Ac O O Ac O O O O Eu O Ac Ac O Ac O Eu O Ac O", "tags": "00111000011111000101011110011001010101110110101111110011011000000000001111222222211212111121222212111111212122222222212111122221112212121111211111111111111111111111", "positions_angstrom": [[10.264, 2.8, 5.46], [2.263, 7.018, 7.005], [5.454, 5.568, 12.339], [8.846, 3.339, 11.432], [3.587, 6.799, 10.957], [3.798, 2.827, 8.25], [10.419, 5.594, 7.5], [8.931, 3.667, 5.969], [3.517, 6.931, 6.002], [0.516, 7.572, 16.167], [6.251, 1.999, 9.377], [4.691, 2.499, 9.571], [9.908, 4.522, 11.878], [6.377, 10.154, 11.007], [2.628, 7.058, 8.585], [5.298, 7.05, 7.826], [6.586, 6.3, 8.418], [9.206, 2.148, 12.428], [7.691, 7.498, 8.483], [9.129, 6.71, 10.703], [1.378, 5.684, 6.822], [9.87, 0.656, 12.532], [4.091, 6.525, 12.486], [7.317, 3.882, 11.59], [0.19, 0.214, 11.162], [4.754, 1.205, 6.308], [3.985, 2.627, 6.645], [9.09, 2.667, 9.981], [8.738, 10.276, 13.222], [5.816, 10.239, 8.279], [1.142, 0.468, 6.091], [5.942, 5.668, 18.981], [9.658, 3.0, 8.53], [2.988, 10.334, 13.79], [2.437, 2.69, 6.097], [2.661, 2.634, 13.738], [10.167, 6.987, 8.277], [6.735, 6.514, 15.246], [4.78, 3.751, 10.621], [4.227, 7.973, 13.156], [7.506, 3.908, 5.183], [1.529, 8.517, 10.616], [5.777, 0.425, 9.764], [3.308, 9.922, 7.401], [0.59, 0.9, 13.643], [5.055, 7.336, 6.238], [0.468, 9.622, 9.976], [9.069, 7.562, 9.31], [6.418, 5.728, 9.903], [6.881, 7.863, 14.395], [9.471, 9.057, 9.706], [6.024, 4.715, 11.063], [1.452, 8.335, 6.497], [1.031, 9.946, 8.497], [2.242, 7.095, 10.131], [4.23, 1.03, 10.156], [5.306, 8.948, 6.015], [1.17, 5.944, 10.51], [4.234, 1.066, 17.539], [5.923, 6.235, 5.373], [10.247, 4.506, 8.683], [1.723, 9.815, 7.075], [6.281, 4.722, 5.944], [6.855, 5.044, 7.433], [4.933, 3.802, 6.016], [8.547, 2.899, 7.352], [9.44, 5.187, 6.279], [0.447, 2.175, 7.945], [0.943, 2.064, 6.376], [4.836, 10.209, 6.973], [2.177, 1.155, 14.166], [10.392, 6.067, 11.504], [0.27, 8.841, 15.179], [9.343, 0.952, 20.65], [0.617, 6.373, 24.754], [0.612, 8.814, 24.815], [9.366, 2.427, 24.392], [2.362, 6.422, 22.795], [4.112, 6.372, 24.752], [2.363, 1.174, 22.811], [2.362, 7.668, 24.384], [2.662, 2.308, 17.376], [7.361, 5.074, 14.744], [9.363, 9.147, 23.002], [4.11, 0.384, 20.912], [5.865, 2.426, 24.393], [0.642, 5.145, 21.142], [6.079, 1.211, 20.671], [2.175, 0.163, 18.937], [2.233, 6.518, 20.615], [5.86, 6.426, 22.794], [7.626, 0.17, 16.557], [0.616, 5.009, 23.277], [2.363, 3.892, 22.996], [7.614, 8.815, 24.817], [0.614, 3.571, 24.812], [5.31, 8.427, 20.019], [9.363, 7.67, 24.385], [3.406, 3.864, 16.446], [2.7, 8.151, 19.402], [4.879, 8.655, 17.387], [9.756, 3.21, 15.284], [5.499, 2.974, 20.025], [9.308, 6.262, 20.662], [4.114, 10.261, 23.293], [7.912, 7.523, 20.142], [9.366, 6.422, 22.798], [0.697, 3.907, 19.318], [7.615, 10.262, 23.295], [5.865, 3.897, 22.998], [7.615, 1.129, 24.77], [2.364, 2.424, 24.393], [0.614, 10.261, 23.294], [9.367, 3.892, 22.994], [7.617, 5.009, 23.274], [0.617, 1.127, 24.77], [4.112, 8.813, 24.813], [6.188, 1.452, 16.978], [4.115, 1.127, 24.769], [7.649, 10.45, 21.228], [4.077, 5.812, 21.064], [9.616, 10.341, 18.97], [7.961, 2.299, 20.184], [5.865, 9.151, 23.006], [7.617, 3.572, 24.808], [5.864, 1.178, 22.811], [5.863, 7.669, 24.384], [0.194, 8.101, 17.68], [4.194, 9.724, 18.865], [5.762, 1.7, 15.084], [4.113, 5.008, 23.276], [2.363, 9.147, 23.002], [7.537, 5.151, 21.149], [9.364, 1.173, 22.812], [0.356, 7.629, 20.541], [7.612, 6.374, 24.748], [0.704, 10.372, 21.131], [2.214, 1.315, 20.66], [0.614, 2.802, 17.664], [5.163, 6.068, 15.482], [4.113, 3.57, 24.809], [7.038, 3.988, 19.409], [0.772, 9.146, 19.292], [5.923, 6.724, 20.684], [0.424, 6.691, 12.89], [7.435, 8.685, 18.051], [2.596, 2.834, 19.417], [2.114, 7.242, 15.803], [0.954, 4.539, 14.214], [1.884, 1.235, 15.8], [1.965, 5.462, 18.934], [3.08, 5.617, 13.368], [9.273, 4.868, 19.061], [8.691, 4.706, 16.46], [7.494, 6.696, 16.705], [3.845, 6.394, 17.388], [4.872, 3.852, 14.408], [6.118, 0.252, 18.9], [6.24, 9.824, 13.379], [7.141, 3.2, 17.486], [2.034, 8.332, 13.799], [0.369, 2.374, 20.62], [9.896, 0.933, 15.971], [10.325, 6.104, 15.914]]}, "structure_after_r2SCAN": {"cell_angstrom": [10.5, 10.5, 30.0], "elements": "O Si O Si O O Si Si O Si O Si O O O O Si O O O O Si Si O O O Si O O O O O Si O O O O Si O O O O Si O O Si Si Si O O O Si O O Si O O O O O O Si Si O O O O O Si Si Si Si O Hf O O Hf O O O Hf Hf O O O Hf O Hf O Hf O O Hf O O O O Hf O O O O O Hf Hf O O Hf Hf O O Hf Hf O Hf O O Hf O O O O O O O O Hf O Hf O Hf O O O O O O Hf O O O Hf Hf Hf O Ac O O Ac O O O O Eu O Ac Ac O Ac O Eu O Ac O", "tags": "00111000011111000101011110011001010101110110101111110011011000000000001111222222211212111121222212111111212122222222212111122221112212121111211111111111111111111111", "positions_angstrom": [[10.264, 2.8, 5.46], [2.263, 7.018, 7.005], [5.484, 5.485, 12.318], [8.834, 3.266, 11.41], [3.56, 6.745, 10.984], [3.798, 2.827, 8.25], [10.419, 5.594, 7.5], [8.931, 3.667, 5.969], [3.517, 6.931, 6.002], [0.549, 7.291, 16.192], [6.242, 1.982, 9.385], [4.676, 2.466, 9.572], [9.889, 4.462, 11.81], [6.385, 10.129, 11.015], [2.628, 7.058, 8.585], [5.298, 7.05, 7.826], [6.586, 6.3, 8.418], [9.228, 2.088, 12.401], [7.691, 7.498, 8.483], [9.124, 6.695, 10.693], [1.378, 5.684, 6.822], [9.908, 0.606, 12.511], [4.114, 6.402, 12.494], [7.3, 3.784, 11.548], [0.188, 0.209, 11.115], [4.754, 1.205, 6.308], [3.985, 2.627, 6.645], [9.086, 2.617, 9.955], [8.84, 10.227, 13.304], [5.816, 10.239, 8.279], [1.142, 0.468, 6.091], [5.984, 5.311, 18.996], [9.658, 3.0, 8.53], [3.037, 10.165, 13.714], [2.437, 2.69, 6.097], [2.76, 2.462, 13.692], [10.167, 6.987, 8.277], [6.782, 6.253, 15.208], [4.755, 3.72, 10.611], [4.31, 7.832, 13.183], [7.506, 3.908, 5.183], [1.509, 8.475, 10.598], [5.779, 0.401, 9.781], [3.308, 9.922, 7.401], [0.67, 0.818, 13.562], [5.055, 7.336, 6.238], [0.47, 9.599, 9.966], [9.068, 7.559, 9.31], [6.426, 5.683, 9.885], [6.973, 7.611, 14.385], [9.467, 9.053, 9.689], [6.029, 4.654, 11.033], [1.452, 8.335, 6.497], [1.031, 9.946, 8.497], [2.234, 7.056, 10.136], [4.218, 0.998, 10.139], [5.306, 8.948, 6.015], [1.149, 5.9, 10.458], [4.214, 0.739, 17.542], [5.923, 6.235, 5.373], [10.247, 4.506, 8.683], [1.723, 9.815, 7.075], [6.281, 4.722, 5.944], [6.855, 5.044, 7.433], [4.933, 3.802, 6.016], [8.547, 2.899, 7.352], [9.44, 5.187, 6.279], [0.447, 2.175, 7.945], [0.943, 2.064, 6.376], [4.836, 10.209, 6.973], [2.248, 0.99, 14.113], [10.381, 6.013, 11.474], [0.273, 8.599, 15.248], [9.362, 0.608, 20.633], [0.644, 6.046, 24.733], [0.638, 8.488, 24.795], [9.393, 2.1, 24.372], [2.389, 6.095, 22.774], [4.139, 6.045, 24.732], [2.39, 0.847, 22.79], [2.389, 7.341, 24.364], [2.678, 2.018, 17.332], [7.394, 4.806, 14.694], [9.39, 8.82, 22.982], [4.132, 0.035, 20.922], [5.892, 2.1, 24.372], [0.673, 4.794, 21.15], [6.103, 0.862, 20.65], [2.178, -0.207, 18.949], [2.259, 6.17, 20.596], [5.887, 6.099, 22.774], [7.594, -0.12, 16.543], [0.643, 4.682, 23.256], [2.39, 3.565, 22.975], [7.641, 8.488, 24.797], [0.641, 3.244, 24.791], [5.343, 8.063, 19.976], [9.39, 7.343, 24.365], [3.508, 3.539, 16.462], [2.714, 7.805, 19.43], [4.872, 8.355, 17.38], [9.805, 2.94, 15.233], [5.531, 2.644, 20.089], [9.332, 5.9, 20.645], [4.14, 9.934, 23.273], [7.934, 7.158, 20.172], [9.393, 6.095, 22.778], [0.742, 3.554, 19.317], [7.642, 9.936, 23.275], [5.892, 3.57, 22.977], [7.642, 0.802, 24.75], [2.391, 2.097, 24.373], [0.64, 9.934, 23.273], [9.394, 3.566, 22.973], [7.644, 4.682, 23.254], [0.644, 0.8, 24.749], [4.139, 8.486, 24.793], [6.152, 1.14, 16.948], [4.142, 0.8, 24.748], [7.672, 10.122, 21.234], [4.106, 5.475, 21.084], [9.628, 9.966, 19.007], [7.983, 1.934, 20.142], [5.892, 8.824, 22.985], [7.644, 3.244, 24.787], [5.891, 0.851, 22.79], [5.89, 7.342, 24.364], [0.186, 7.755, 17.717], [4.2, 9.383, 18.846], [5.748, 1.408, 15.064], [4.14, 4.681, 23.256], [2.39, 8.82, 22.982], [7.574, 4.788, 21.154], [9.392, 0.846, 22.792], [0.38, 7.261, 20.548], [7.639, 6.047, 24.728], [0.721, 10.019, 21.143], [2.231, 0.952, 20.625], [0.658, 2.544, 17.642], [5.2, 5.818, 15.414], [4.14, 3.243, 24.789], [7.052, 3.626, 19.405], [0.789, 8.782, 19.31], [5.965, 6.382, 20.662], [0.43, 6.603, 12.858], [7.466, 8.399, 18.063], [2.613, 2.468, 19.408], [2.156, 7.03, 15.876], [0.943, 4.295, 14.094], [1.923, 1.008, 15.738], [2.009, 5.105, 18.951], [3.087, 5.485, 13.34], [9.315, 4.512, 19.082], [8.732, 4.389, 16.466], [7.497, 6.411, 16.692], [3.914, 6.033, 17.375], [4.956, 3.623, 14.328], [6.099, -0.062, 18.893], [6.236, 9.606, 13.431], [7.09, 2.868, 17.498], [2.07, 8.132, 13.822], [0.393, 2.005, 20.594], [9.871, 0.573, 15.803], [10.386, 5.832, 15.866]]}, "run_times": ["melt and quench of 2 cells with the learned potential PET-MAD, 64 runs (164 atoms): 3,180 to 7,196 s each on 4 vCPUs (AMD EPYC).", "r²SCAN relaxation in VASP, 128 runs (164 atoms): 1,221 to 12,076 s each on 16 vCPUs (AMD EPYC, Intel Xeon).", "HSE06 single point in VASP, 4 runs (164 atoms): 1,514 to 2,201 s each on 16 vCPUs (AMD EPYC)."]}